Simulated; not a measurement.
{"material": "amorphous Co₆₈Nb₁₆Si₁₆", "nominal_atomic_percent": {"Co": 68.0, "Nb": 16.0, "Si": 16.0}, "how_its_cells_were_made": "The learned potential PET-OMat-S 1.0 cooled 4 melts of about 100 atoms (starting temperature 1900 to 2100 K) at 21 to 23 K/ps, with its pressure corrected to DFT's, to 45% of their starting temperature, and then to 300 K in a few ps. VASP, in r²SCAN at one k-point, with collinear spin from a ferromagnetic start, then relaxed each glass's atoms and volume at 0 K. So fast a quench leaves more disorder than a real glass has, and the composition may really crystallise or unmix.", "cell": "Number 2 of 4. One cell's values scatter about the glass's.", "atoms_in_the_cell": {"Co": 68, "Nb": 16, "Si": 16}, "structure": {"method": "A learned potential's quench, relaxed in r²SCAN by VASP.", "cubic_cell_side_angstrom": 10.627, "positions_angstrom": {"Co": [[1.66, 2.03, 6.36], [6.76, 4.22, 2.58], [8.29, 0.58, 7.72], [0.74, 7.09, 9.96], [4.06, 1.67, 7.48], [9.32, 4.77, 7.29], [4.65, 3.74, 8.6], [3.9, 2.05, 10.2], [8.65, 5.85, 2.54], [7.92, 2.71, 6.63], [8.35, 9.37, 6.0], [2.53, 6.52, 0.64], [7.44, 1.98, 1.82], [4.51, 10.21, 3.86], [5.35, 1.65, 2.71], [1.1, 4.59, 6.47], [9.18, 6.94, 8.67], [10.14, 7.36, 3.68], [8.87, 0.87, 5.45], [4.37, 10.14, 6.36], [7.25, 2.42, 4.31], [10.12, 3.23, 9.6], [8.84, 0.09, 1.27], [9.84, 8.89, 10.39], [8.27, 4.2, 0.57], [2.08, 0.44, 9.95], [1.32, 9.07, 3.78], [7.91, 7.67, 4.37], [0.61, 2.56, 2.85], [6.24, 1.67, 8.42], [0.48, 0.74, 4.46], [10.03, 2.92, 5.17], [6.35, 0.81, 6.0], [0.43, 7.91, 1.59], [6.45, 9.62, 7.53], [4.36, 6.0, 2.21], [8.07, 1.74, 10.1], [2.34, 10.41, 5.36], [0.11, 8.9, 5.82], [2.91, 5.34, 4.56], [5.21, 5.78, 5.74], [3.22, 7.62, 8.94], [2.3, 4.46, 2.33], [1.11, 9.14, 8.62], [9.02, 6.54, 0.26], [5.98, 7.75, 9.17], [5.69, 8.27, 2.84], [6.64, 6.25, 1.12], [0.05, 0.3, 6.91], [1.52, 2.38, 0.65], [6.77, 4.68, 7.37], [2.19, 3.08, 4.45], [2.44, 8.61, 6.78], [0.75, 6.9, 7.52], [9.0, 3.58, 2.9], [6.04, 8.77, 5.3], [9.56, 9.65, 3.63], [3.39, 3.9, 6.53], [4.01, 1.66, 5.07], [1.32, 7.0, 5.2], [2.55, 0.91, 3.24], [2.56, 5.35, 8.74], [6.25, 10.12, 1.41], [2.98, 8.62, 2.25], [7.17, 5.75, 9.51], [4.64, 5.79, 10.24], [4.72, 7.95, 7.12], [5.62, 3.08, 6.24]], "Nb": [[5.76, 3.76, 0.41], [7.12, 10.4, 3.65], [3.83, 7.77, 4.53], [0.25, 4.92, 4.02], [0.18, 4.94, 1.07], [8.19, 8.3, 1.8], [7.53, 9.72, 9.83], [3.71, 0.11, 1.24], [10.32, 0.62, 9.53], [1.94, 2.85, 8.72], [4.43, 10.1, 9.08], [0.63, 10.54, 1.65], [4.82, 3.91, 3.98], [4.8, 8.1, 0.58], [7.87, 4.84, 5.02], [7.29, 7.14, 7.03]], "Si": [[9.77, 2.34, 1.0], [5.95, 1.17, 0.06], [2.13, 8.87, 0.05], [2.97, 6.29, 6.67], [10.11, 2.5, 7.45], [9.69, 6.64, 5.91], [3.02, 4.25, 0.11], [9.51, 9.08, 8.02], [9.26, 1.34, 3.24], [4.99, 5.9, 8.07], [2.25, 0.25, 7.7], [0.27, 5.16, 8.95], [3.43, 2.63, 1.98], [6.22, 6.28, 3.62], [7.93, 3.58, 8.92], [1.92, 6.67, 2.89]]}}, "density": {"method": "The volume that VASP's r²SCAN gave after the learned potential's quench.", "known_error": "Against 31 measured amorphous metals it was 3% high on average, and its root-mean-square error in a change was 9%.", "g_per_cm3": 8.22}}